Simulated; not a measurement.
{"formula": "Ni5Zn4", "space_group": "I4/mmm", "property": "electric field gradients and quadrupole couplings", "method": {"name": "r²SCAN", "program": "our DFT code", "known_error": "In our tests on 74 crystals, none a known magnet or with a U, 83 quadrupole couplings lay typically 10% from the measured ones, but small ones can be far off, and in four salts with nearly degenerate d orbitals Fe's Mössbauer splittings were mostly 1.6 to 3 times too large."}, "notes": ["The gradients are for atoms at rest. Vzz is the tensor's principal value of largest size. A coupling is the size of eQVzz/h, for the isotope's tabulated quadrupole moment Q (Stone, IAEA, INDC(NDS)-0833, 2021). A site's number counts its element's sites in the structure's order.", "The gradients are those of the magnetic state, whose order, uneven filling of the orbitals or slight distortion can give a site a gradient or an asymmetry that the structure's symmetry forbids. Where it makes a site's atoms differ, the largest is given. An NQR line leaves out the hyperfine field of that order, which would split it."], "caution": "Some of these results are doubtful; see the notes after them.", "values": {"sites": {"Ni1": {"Vzz_1e21_V_per_m2": -1.51, "asymmetry": 0.0, "isotope": "61Ni", "quadrupole_coupling_size_MHz": 5.91, "highest_NQR_line_MHz": 2.96}, "Ni2": {"Vzz_1e21_V_per_m2": 0.81, "asymmetry": 0.61, "isotope": "61Ni", "quadrupole_coupling_size_MHz": 3.19, "highest_NQR_line_MHz": 1.69}, "Zn": {"Vzz_1e21_V_per_m2": 2.54, "asymmetry": 0.86, "Vzz_axis": "at right angles to c (towards a neighbouring Ni)", "isotope": "67Zn", "quadrupole_coupling_size_MHz": 7.48, "highest_NQR_line_MHz": 2.03}}}, "structure": {"cell": {"a": 7.553, "c": 3.662}, "sites": [["Ni", "2a", 0, 0, 0], ["Ni", "8h", 0.3352, 0.3352, 0], ["Zn", "8i", 0.3173, 0, 0]], "relaxed_in": "r²SCAN", "starting_structure": "a calculated one from the Alexandria database"}, "ground_state": {"method": "r²SCAN", "program": "our DFT code", "energy_above_hull_meV_per_atom": 72, "magnetic_order": "ferromagnetic", "kind_of_order_is_decided_in_this_method": false}, "notes_on_the_results": {"notes": ["The gradient at Ni1 and Ni2 is less sure than the known error says. In our repeats of gradients over 0.3 × 10²¹ V/m² that passed our other checks, our DFT code's and VASP's sizes differed by over a quarter at 17 of 48 sites of Ni and 12 of 44 of Ir, against 4% of all others.", "At Ni1 and Ni2, a coarser mesh of k-points may change the gradient by up to a quarter, or by 0.04 × 10²¹ V/m² where it is small.", "Where the asymmetry is near 1, Vzz's sign and axis say little.", "The remaining notes are on the crystal's structure and ground state.", "The magnetic order is undecided, since the lowest states are too close to rank with confidence. DFT often gives a metal weak moments that the real one lacks, so this one's may not be real."]}, "run_times": {"this_property": ["Our DFT code, r²SCAN single point with electric field gradients, 2 runs (9 atoms, spin-polarised): 55 s (2,187 k-points) and 1.9 min (3,993 k-points) on 16 vCPUs (AMD EPYC)."]}}